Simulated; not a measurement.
{"formula": "Y2Ir3Ge5", "space_group": "Ibam", "property": "vacancy", "of": {"defect": "Y vacancy", "charge": 0}, "method": {"name": "r²SCAN supercell, relaxed in a fixed cell", "program": "dft", "known_error": "In 25 pure metals the vacancy's energy was 0.3 eV from the measured one on average and up to 1.1 eV off; no alloy or metallic compound was checked, and of magnetic compounds only two oxides, whose O vacancies were 0.3 and 0.9 eV too high."}, "notes": ["It is in a supercell of 60 atoms that repeats every 10.2 Å.", "In the compound the chemical potential of Y is at most its element's, and wherever it is lower, the vacancy costs less by as much.", "The values leave out spin–orbit coupling."], "structure": {"cell": {"a": 10.2, "b": 11.712, "c": 6.007}, "sites": [["Y", "8j", 0.2252, 0.3662, 0], ["Ir", "4a", 0, 0, 0.25], ["Ir", "8j", 0.1116, 0.642, 0], ["Ge", "4b", 0.5, 0, 0.25], ["Ge", "8g", 0, 0.2239, 0.25], ["Ge", "8j", 0.1612, 0.0986, 0]], "relaxed_in": "r²SCAN", "starting_structure": "a calculated one from the Materials Project"}, "values": {"formation_energy_with_its_atom_put_in_its_element_eV": 4.21, "the_same_with_no_atom_moved_eV": 4.61, "element_as": "hcp Y (space group P6_3/mmc, ferromagnetic in r²SCAN, unlike the real metal; the moments lower that metal by about 40 meV per Y atom)", "change_of_net_moment_muB": 0.0}, "ground_state": {"method": "r²SCAN", "program": "dft", "energy_above_hull_meV_per_atom": 0, "magnetic_order": "none"}, "notes_on_the_results": {"notes": ["Relaxing moves the nearest atoms: 10 Ge by 0.03 to 0.40 Å inwards; 7 Ir by 0.05 Å outwards on average.", "A learned potential (PET-OMat) gave DFT its first guess, and found no other low minimum by pushing the atoms around this vacancy. From the undistorted crystal, DFT reached the same energy."]}, "run_times": {"this_property": ["The learned potential PET-OMat, relaxations of a supercell with a vacancy (59 atoms, 1 defect position): 28 s on 16 vCPUs (AMD EPYC).", "r²SCAN relaxation in a fixed cell, 3 runs (16 k-points): from 25 s (60 atoms, 4 steps) to 86 s (59 atoms, 7 steps) on 16 vCPUs, summing to 2.5 min.", "r²SCAN single point, 7 runs: from 21 s (59 atoms, 16 k-points) to 5.3 min (59 atoms, 144 k-points) on 16 vCPUs, summing to 16 min.", "r²SCAN single point (20 atoms, 48 k-points): 17 s on 4 vCPUs (Intel Xeon).", "Together these used 5.1 vCPU-hours.", "Its runs, timed or not, include those on the perfect crystal, but not any shared ones behind its element's energy."]}}